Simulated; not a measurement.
{"formula": "YScO3", "space_group": "Pnma", "property": "infrared spectrum", "method": {"name": "r²SCAN, from the harmonic vibrations at Γ and the Born charges", "program": "dft", "known_error": "In our tests of r²SCAN on 200 measured infrared and Raman lines of 41 crystals, half of the frequencies were within 1.6% and nine in ten within 7%, soft ones worst, but no intensity was compared with a measurement."}, "notes": ["By symmetry, the optical modes are 7Ag + 5B1g + 7B2g + 5B3g, seen in Raman spectra alone; 9B1u + 7B2u + 9B3u, seen in infrared spectra alone; and 8Au, seen in neither.", "The lines are at their harmonic, transverse frequencies. Stability away from Γ wasn't calculated. Only some are described one by one, mostly the strongest. Intensities are areas, averaged over directions and for a mole of the formula as it's written. A relative one has the largest as 100, and is null where symmetry forbids the line. Brackets give the direction of the field that is absorbed. Only the main shares of the kinetic energy are given. A line with no motion named may still stretch bonds.", "The remaining notes are on the crystal's structure and ground state.", "The gap in r²SCAN is typically 20 to 30% too narrow, by our tests."], "caution": "Some of these results are doubtful; see the notes after them.", "structure": {"cell": {"a": 5.712, "b": 7.912, "c": 5.42}, "sites": [["Y", "4c", 0.0631, 0.25, 0.4801], ["Sc", "4a", 0, 0, 0], ["O", "4c", 0.4433, 0.25, 0.6294], ["O", "8d", 0.194, 0.5678, 0.6912]], "relaxed_in": "r²SCAN", "starting_structure": "a calculated one from the Materials Project"}, "values": {"infrared_active_lines": 25, "strongest_line_cm-1": 388, "its_intensity_km_per_mol": 629, "total_intensity_km_per_mol": 5291, "highest_polar_longitudinal_frequency_cm-1": 705, "lines": [{"frequency_cm-1": 96, "symmetry": "Au", "relative_intensity": null, "raman_active": false, "kinetic_energy": "Y 48%, O 39%"}, {"frequency_cm-1": 116, "symmetry": "B2u (∥ b)", "relative_intensity": 52, "raman_active": false, "kinetic_energy": "O 71%, Y 21%"}, {"frequency_cm-1": 188, "symmetry": "B1u (∥ c)", "relative_intensity": 65, "raman_active": false, "kinetic_energy": "O 53%, Y 35%"}, {"frequency_cm-1": 218, "symmetry": "B3u (∥ a)", "relative_intensity": 50, "raman_active": false, "kinetic_energy": "O 49%, Y 33%, Sc 18%"}, {"frequency_cm-1": 285, "symmetry": "B2u (∥ b)", "relative_intensity": 73, "raman_active": false, "kinetic_energy": "Sc 79%, O 20%"}, {"frequency_cm-1": 343, "symmetry": "B3u (∥ a)", "relative_intensity": 97, "raman_active": false, "kinetic_energy": "Sc 60%, O 40%"}, {"frequency_cm-1": 384, "symmetry": "B2u (∥ b)", "relative_intensity": 65, "raman_active": false, "kinetic_energy": "Sc 76%, O 24%", "motion": "stretches Sc–O"}, {"frequency_cm-1": 388, "symmetry": "B1u (∥ c)", "relative_intensity": 100, "raman_active": false, "kinetic_energy": "O 47%, Sc 40%", "motion": "stretches Sc–O"}, {"frequency_cm-1": 443, "symmetry": "B3u (∥ a)", "relative_intensity": 50, "raman_active": false, "kinetic_energy": "O 53%, Sc 40%", "motion": "stretches Sc–O"}, {"frequency_cm-1": 666, "symmetry": "B3g", "relative_intensity": null, "raman_active": true, "kinetic_energy": "O 100%", "motion": "stretches Sc–O"}], "all_absorbing_lines_cm-1": [116, 122, 140, 188, 197, 218, 247, 285, 292, 294, 307, 343, 344, 352, 381, 384, 388, 441, 443, 467, 474, 500, 502, 544, 562], "their_relative_intensities": [52, 4, 6, 65, 2, 50, 6, 73, 30, 47, 12, 97, 9, 39, 34, 65, 100, 29, 50, 4, 16, 24, 0, 23, 6]}, "ground_state": {"method": "r²SCAN", "program": "dft", "energy_above_hull_meV_per_atom": 15, "magnetic_order": "none"}, "notes_on_the_results": {"notes": ["The second strongest line, at 343 cm⁻¹, is 97% as strong as the strongest, so a small error could make them change places.", "The Born charges, as means over directions and each element's atoms, are 3.78 for Y, 3.97 for Sc and −2.58 for O."]}, "run_times": {"this_property": ["r²SCAN DFPT Γ-point phonons, permittivity and Born charges with their ground state (20 atoms, 36 k-points, 144-point k-mesh for the field's response in a reduced basis): 5.2 min on 16 vCPUs (Intel Xeon)."]}}